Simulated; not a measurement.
{"formula": "Y2MnNi3P4", "space_group": "P-4m2", "property": "plasma frequency and Fermi velocity", "method": {"name": "r²SCAN", "program": "The DFT code and BoltzTraP2 26.3.1", "known_error": "In our tests on 28 metals, its plasma frequencies missed the measured ones by 13% in the median and were mostly too high, most of all in the magnets Fe and FeSn, at 1.7 and 2.6 times the measured."}, "notes": ["BoltzTraP2 interpolated the bands from 180 irreducible k-points. The sums over the Fermi surface are at 300 K, without spin–orbit coupling. The plasma frequency is Drude's, unscreened. All electrons are taken to have one mean free path λ, which isn't calculated. Correlations that make electrons heavier are left out.", "These are the figures of the magnetic order that is given, and can change much with that order.", "The remaining notes are on the crystal's structure and ground state.", "r²SCAN can give a metal moments that are too large, or that the real one lacks, and can choose the wrong order."], "structure": {"cell": {"a": 3.985, "c": 9.243}, "sites": [["Y", "2g", 0, 0.5, 0.2617], ["Mn", "1a", 0, 0, 0], ["Ni", "1b", 0.5, 0.5, 0], ["Ni", "2g", 0, 0.5, 0.6125], ["P", "1c", 0.5, 0.5, 0.5], ["P", "1d", 0, 0, 0.5], ["P", "2g", 0, 0.5, 0.8608]], "relaxed_in": "r²SCAN", "starting_structure": "a calculated one from the Alexandria database"}, "values": {"plasma_frequency_eV": 2.38, "rms_fermi_velocity_1e5_m_per_s": 3.15, "resistivity_times_mean_free_path_1e-16_ohm_m2": 30.7, "lowest_plasma_frequency_eV": 1.6, "highest_plasma_frequency_eV": 2.69, "resistivity_times_mean_free_path_along_best_axis_1e-16_ohm_m2": 25.9, "resistivity_times_mean_free_path_along_worst_axis_1e-16_ohm_m2": 48.3}, "ground_state": {"method": "r²SCAN", "program": "dft", "energy_above_hull_meV_per_atom": 87, "magnetic_order": "antiferromagnetic"}, "notes_on_the_results": {"notes": ["The plasma frequency is 2.69 eV in the ab plane and 1.60 along c, with a root mean square of 2.38. On their own k-mesh, these sums have 0.32 states per eV and atom at the Fermi level.", "The resistivity times λ is 25.9 × 10⁻¹⁶ Ω m² in the ab plane and 48.3 along c, with a harmonic mean of 30.7."]}, "run_times": {"this_property": ["r²SCAN single point with band energies, 5 runs (20 atoms, 400 k-points, spin-polarised): from 44 s (bands at 30 k-points) to 3.5 min (bands at 320 k-points) on 16 vCPUs (AMD EPYC), summing to 10 min.", "BoltzTraP2, band interpolation and Boltzmann transport, 3 runs (20 atoms): from 4 s (14 bands, 30 irreducible k-points) to 5 s (16 bands, 180 irreducible k-points) on 4 vCPUs (AMD EPYC), summing to 14 s.", "Together these used 2.7 vCPU-hours."]}}